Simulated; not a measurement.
{"formula": "TaCoRh2", "space_group": "P4/mmm", "property": "optical response and colour of a metal", "method": {"name": "r²SCAN", "program": "dft", "known_error": "In our tests on 21 metals, its reflectance near 633 nm missed the measured one by 4 percentage points in the median, but by 19 to 28 in copper, TiN and AuAl₂, and in an earlier test by 38 in VN."}, "notes": ["The spectrum is that of independent particles, without local fields or spin–orbit coupling. The free electrons' damping isn't calculated, but taken as 0.1 eV. The transitions between bands are smeared by 0.1 eV, and their lifetimes, which would smooth peaks and dips, are left out.", "A reflectance is a flat surface's at normal incidence, and the colour is that of its mirror reflection in daylight. They and ε are means over polarisations. The film is free-standing and has that mean ε, and the sunlight is AM1.5G. The sphere is far smaller than the wavelength, and a value for a range is a mean over photon energy.", "These are the figures of the magnetic order that is given, and can change much with that order. The plasma energy and colour can be far off if the moments are false.", "The lowest plasmon is taken as the first energy at which ε₁ rises through zero with an ε₂ under 2, or under 5 if that zero is sharp. The strongest peak of energy loss can lie far higher. Over 8 eV ε₁ often grazes zero, so the plasmon can be many eV wide, and another zero could have counted. Its energy hasn't been tested against measurement.", "The remaining notes are on the crystal's structure and ground state.", "r²SCAN puts the magnetic metals Cr, Fe and Co too low in energy beside many of their compounds, so one that has been made can seem unstable, most of all where that element is among its competing phases.", "r²SCAN can give a metal moments that are too large, or that the real one lacks, and can choose the wrong order."], "structure": {"cell": {"a": 3.866, "c": 3.713}, "sites": [["Ta", "1a", 0, 0, 0], ["Co", "1c", 0.5, 0.5, 0], ["Rh", "2e", 0, 0.5, 0.5]], "relaxed_in": "r²SCAN", "starting_structure": "a calculated one from the Alexandria database"}, "values": {"unscreened_plasma_energy_of_free_electrons_eV": 4.64, "least_unscreened_plasma_energy_over_polarisations_eV": 4.47, "polarisation_of_plasmon_and_onset": "along c", "lowest_plasmon_eV": 10.75, "interband_onset_eV": null, "reflectance_percent": {"450 nm": 62, "550 nm": 61, "633 nm": 60, "650 nm": 60}, "permittivity_at_633_nm": {"ε1": 19, "ε2": 40}, "interband_ε2": {"0.5 eV": 26, "0.75 eV": 25, "1 eV": 15, "1.25 eV": 20, "1.5 eV": 27, "2 eV": 39, "3 eV": 31, "5 eV": 9.7}, "colour_CIELAB": {"L*": 82, "a*": 0, "b*": -1, "C*": 1}, "sunlight_absorbed_by_an_opaque_piece_percent": 42, "daylight_through_a_10_nm_film_percent": 10, "width_of_hyperbolic_range_eV": 0.0, "absorption_of_a_small_sphere_in_water_um2_per_um3": {"400 to 700 nm": 6.6, "700 to 1350 nm": 2.8}, "mean_interband_ε2_from_800_to_2500_nm": 22}, "ground_state": {"method": "r²SCAN", "program": "dft", "energy_above_hull_meV_per_atom": 12, "magnetic_order": "ferromagnetic"}, "notes_on_the_results": {"notes": ["The free electrons' plasma energy is 4.64 eV (4.5 across c and 5.0 along c). The plasmon is given for light polarised along c, where the crystal conducts best. That polarisation's ε₁ first rises through zero at 0.92 eV, but with an ε₂ of 18 that is too damped to count as a plasmon. The lowest zero that is sharp, or has little loss, is the plasmon at 10.75 eV.", "Up to 8 eV, the mean ε₂ of the transitions between bands has local peaks of 27 at 0.6 eV and 39 at 2.1 eV. For light polarised along c, the ε₂ of the transitions between bands is already over 1 at 0.3 eV, the lowest energy that is looked at, so no onset is given. A clear window, in which it stays under 1 just above the plasmon, is looked for only where the plasmon lies under 5 eV.", "At 633 nm, depending on the polarisation, it reflects 61% across c and 58% along c, a contrast of 3 points.", "Between 0.5 and 5 eV, a small sphere of it in water absorbs with its most prominent peak at 0.93 eV, where its cross-section for each volume is 4.2 μm² per μm³ and ε is 0.69 + 18i for the polarisation that absorbs most. By 5 eV that cross-section has risen further, to 45. The sphere's plasmon needs ε₁ near −3.5 and a small ε₂.", "From 0.81 eV to 0.92 eV, ε₁ is negative for one polarisation and positive for another, and that is the widest of several such stretches. But to count as hyperbolic it has to be larger in size than ε₂ in both, and no such range is 0.05 eV wide. Within that stretch it comes nearest at 0.87 eV, where ε is 3.8 + 24i across c and −3.8 + 21i along c."]}, "run_times": {"this_property": ["r²SCAN single point with independent-particle optics (4 atoms, 3,744 k-points, 1,872-point k-mesh for the optics, 71 bands, k·p interpolation between the k-points, spin-polarised): 2.5 min on 4 vCPUs (AMD EPYC)."]}}